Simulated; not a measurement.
{"formula": "BaCr2As2", "space_group": "I4/mmm", "property": "surface energy and work function", "of": {"face": "(1 0 1)", "termination": "As, with Cr at 0.44 Å beneath it as cut"}, "method": {"name": "r²SCAN on a slab", "program": "dft", "known_error": "In our r²SCAN tests on four faces of Fe and Ni, work functions were 0.25 to 1.0 eV too low, and Fe's mean surface energy matched measurement; other magnets' are untested."}, "notes": ["The slab was started in the crystal's magnetic order, and no other was tried at the face.", "The surface stress is rough: in our test on one face of a metal, it went from 0.8 to 1.9 N/m with the mesh and the thickness.", "The moments are sizes, for each element's outermost atoms, however deep those lie. Each is within a sphere whose radius is about 0.4 of its atom's shortest bond, so a change in that bond at the face changes the value by that alone.", "The cut breaks 14.1 Ba–As (3.47 Å), 7.0 Cr–As (2.53 Å) and 7.0 Cr–Cr (2.95 Å) bonds per nm², for the two new faces together.", "The slab is bare and stoichiometric. A learned potential (PET-OMat) chose its cut and starting positions, from which r²SCAN relaxed it. A reconstruction may have been missed, and no other thickness was tried.", "The remaining notes are on the crystal's structure and ground state.", "r²SCAN can give a metal moments that are too large, or that the real one lacks, and can choose the wrong order.", "r²SCAN's large moments on Cr made several metals' volumes over 5% too large in our tests."], "values": {"surface_energy_J_per_m2": 0.95, "work_function_eV": 4.34, "tensile_surface_stress_averaged_over_directions_N_per_m": 0.1, "outer_atoms_move_out_from_slab_middle_A": {"As": -0.02}, "moment_within_spheres_of_topmost_atoms_μB": {"Cr": 3.22}, "their_moment_within_spheres_in_the_crystal_μB": {"Cr": 3.17}}, "structure": {"cell": {"a": 4.177, "c": 12.958}, "sites": [["Ba", "2a", 0, 0, 0], ["Cr", "4d", 0, 0.5, 0.25], ["As", "4e", 0, 0, 0.3595]], "relaxed_in": "r²SCAN", "starting_structure": "a calculated one from the Materials Project", "slab": {"atoms": 30, "thickness_A": 11.9, "surface_cell": {"a": 4.18, "b": 13.61, "gamma": 90.0}}}, "ground_state": {"method": "r²SCAN", "program": "dft", "energy_above_hull_meV_per_atom": 0, "magnetic_order": "antiferromagnetic"}, "notes_on_the_results": {"notes": ["Another cut of this face gives 0.97 J/m²."]}, "run_times": {"this_property": ["The learned potential PET-OMat, first guess at the structure, which DFT may not use (10 atoms): 7 s on 4 vCPUs (Intel Xeon).", "The learned potential PET-OMat, screening and relaxations of candidate slabs, 3 runs (at most 96 atoms): from 52 s (1 face) to 1.8 min (12 faces) on 16 vCPUs, summing to 4.1 min.", "r²SCAN relaxation in a fixed cell, 4 runs (spin-polarised, cell with vacuum, 5 steps): from 37 s (20 atoms, 49 k-points) to 4.2 min (60 atoms, 15 k-points) on 16 vCPUs (AMD EPYC), summing to 6.9 min.", "r²SCAN single point, 8 runs (spin-polarised): from 27 s (10 atoms, 858 k-points) to 5.0 min (60 atoms, 28 k-points, cell with vacuum) on 16 vCPUs (AMD EPYC), summing to 11 min.", "Together these used 5.9 vCPU-hours.", "These runs were for 4 cuts of its faces together."]}}